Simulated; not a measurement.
{"material": "amorphous SiO₂/largely crystalline HfO₂ with an oxide layer of 75% Tc and 25% Te", "family": "dipole layers between amorphous silica and largely crystalline hafnia", "design": {"dopant": "Te", "codopant": "Tc", "share": 75}, "added_cations_1e14_per_cm2": {"Tc": 5.44, "Te": 1.81}, "method": "Learned potentials made this structure. NEP89 quenched the two films, and PET-MAD relaxed them, and then, with every mass set to 25 u, melted the middle of the stack at 5000 K, held it at 3200 K for 4.5 ps, cooled it to 1400 K in 9 ps and then to 100 K, and relaxed it. r²SCAN at 500 eV (PAW, Γ point, dipole correction) then relaxed it for up to 12 steps, towards 0.12 eV/Å. Atoms tagged 0 stayed where the potentials put them, and those tagged 2 moved as one body. The undoped stacks' and crystalline oxides' values were calculated beforehand in the DFT code, with the same PAW files. A threshold shift is the vacuum step of a blank, which is the same stack with a layer of HfO₂, less this stack's. In trials with Tc alone, no chain of bonds joined the silica to the hafnia in 8 of 11 cells. The shift of such a cell is that of two separate faces with the oxide between them, and not of a bonded gate stack.", "check_against_measurements": "This method missed its check: for six elements, differences between mean shifts were 0.32 V off, where 0.25 was allowed and predicting no change gives 0.44. That supports a large change's direction, and not its size. The other quantities are unchecked. No measured shift was compared for Tc. No measured shift was compared for Te.", "limits": "There is no silicon channel, gate metal or fixed charge, and the layer was put at the interface by hand. The potentials have no explicit long-range electrostatics. PET-MAD's energies favour large dipoles more than r²SCAN's do, so it probably exaggerates differences between layers. The slab's free faces can set its gap. The melt's height is fixed by an assumed volume for each oxide, which the added thickness mostly repeats.", "note": "This is one small glass. Its step scatters from glass to glass by 0.6 to 1.2 V, depending on the layer, so only the mean of many is a prediction. A state's shares are as the DFT code divides it among the atoms, and another division would give other shares.", "zero_of_the_shifts": "The blank only adds HfO₂ to HfO₂, which should shift nothing, yet its vacuum step lies 0.26 ± 0.05 V from that of the stack with no layer, for an unknown cause. So the zero of these shifts is unsure by about that much, and those from the blank were mostly more negative than the measured ones.", "r2SCAN": {"vacuum_step_hafnia_less_silica_eV": 0.062, "slab_gap_eV": 0.844, "highest_filled_state_shares": {"O": 0.96, "Si": 0.0, "Hf": 0.04, "Te": 0.0, "Tc": 0.0}, "lowest_empty_state_shares": {"O": 0.5, "Si": 0.01, "Hf": 0.01, "Te": 0.0, "Tc": 0.48}, "threshold_shift_V": -0.978, "largest_force_left_eV_per_angstrom": 0.641, "dopants": {"Tc": {"effective_coordination_number": 4.01, "oxygen_bond_angstrom": 1.725, "share_of_its_oxygens_on_Si": 0.08, "share_of_its_oxygens_on_Hf": 0.48}, "Te": {"effective_coordination_number": 3.24, "oxygen_bond_angstrom": 1.915, "share_of_its_oxygens_on_Si": 0.0, "share_of_its_oxygens_on_Hf": 1.0}}, "Si_O_Si_bridges": 46, "oxygens_on_one_Si": 4, "O_O_bonds": 0}, "structure_from_the_learned_potentials": {"cell_angstrom": [10.5, 10.5, 32.0], "elements": "O O O O O O O O O O Si O O Si O Si O Si Si Si O O Si O Si Si O O O O O O O O O Si Si Si Si O O O O Si Si Si Si O O O O O O Si O Si Si Si O Si Si O O O Si O O O O O O O O O Hf O O Hf O O O O Hf Hf O Hf Hf O O O O O O O Hf Hf Hf O O O Hf O O O O Hf O O O O O Hf Hf O O O O Hf O O O Hf Hf O O Hf Hf O O O Hf O Hf O O Hf Hf O Hf O Hf O O O Te O O Tc Tc O O O O O Tc O O O Te O O O Tc O O O O O O O O Tc Tc O O O O", "tags": "111111010110011001101100110001111110100000001100101011010100010101000000212212122222111121121111122112211112221212222211212122112222211111212211111111111111111111111111111111111", "positions_angstrom": [[2.381, 6.545, 12.665], [5.074, 6.875, 12.858], [9.326, 9.648, 10.824], [1.007, 0.649, 10.327], [9.589, 4.793, 11.074], [0.281, 5.132, 13.281], [4.453, 9.65, 6.812], [7.675, 2.138, 14.741], [8.537, 1.467, 6.363], [8.464, 7.155, 10.283], [3.843, 5.94, 12.212], [7.376, 3.233, 5.05], [0.946, 4.693, 7.052], [3.709, 2.698, 12.432], [5.739, 0.188, 10.647], [6.876, 3.673, 8.974], [5.668, 2.308, 6.575], [5.959, 0.515, 12.206], [1.609, 2.183, 10.395], [7.638, 4.477, 6.091], [7.371, 4.786, 9.99], [6.988, 2.122, 9.458], [7.037, 1.801, 5.836], [3.736, 7.984, 8.871], [10.268, 3.951, 12.263], [10.291, 10.254, 9.636], [4.227, 7.091, 6.464], [0.634, 2.072, 6.644], [2.06, 8.692, 6.945], [10.348, 7.493, 12.014], [3.913, 4.314, 12.57], [4.058, 6.025, 10.594], [7.483, 0.993, 12.428], [9.428, 2.757, 13.014], [3.793, 3.979, 19.014], [10.15, 5.696, 7.076], [8.974, 8.152, 11.432], [1.544, 3.213, 7.381], [5.978, 0.838, 9.222], [6.539, 0.26, 5.458], [0.088, 8.867, 8.778], [5.784, 6.479, 8.441], [7.687, 3.846, 7.589], [4.573, 2.698, 7.701], [6.031, 8.097, 12.243], [4.852, 7.087, 9.642], [0.469, 8.68, 7.196], [9.09, 5.178, 5.951], [5.752, 7.988, 10.642], [5.279, 3.87, 8.616], [5.608, 9.562, 12.873], [10.352, 9.984, 6.42], [3.133, 2.195, 10.998], [8.587, 1.438, 13.519], [9.738, 0.863, 8.55], [0.791, 6.708, 13.113], [5.798, 6.813, 6.834], [8.765, 5.619, 9.975], [4.536, 1.378, 8.657], [9.944, 0.983, 6.95], [3.575, 8.362, 7.282], [7.676, 8.135, 12.452], [6.461, 5.6, 6.004], [1.269, 10.398, 15.178], [6.073, 9.755, 6.675], [5.042, 1.786, 12.698], [9.519, 5.755, 8.569], [6.605, 8.215, 6.523], [3.15, 3.108, 7.04], [6.627, 10.364, 8.091], [1.504, 2.949, 8.969], [10.481, 7.232, 6.679], [4.704, 1.266, 25.132], [9.364, 0.14, 14.035], [1.202, 7.987, 26.522], [1.199, 9.24, 24.939], [5.552, 5.467, 17.548], [6.451, 5.402, 25.422], [3.027, 0.94, 23.304], [1.204, 6.515, 25.134], [6.45, 4.027, 26.892], [8.198, 9.242, 24.939], [9.952, 5.404, 25.422], [4.704, 2.735, 26.524], [6.605, 3.28, 19.849], [5.574, 7.055, 19.147], [8.148, 1.578, 22.911], [5.556, 4.035, 15.214], [8.201, 6.518, 25.132], [6.536, 2.857, 22.968], [8.757, 3.198, 21.796], [1.205, 3.989, 24.942], [6.439, 0.346, 23.315], [1.062, 9.75, 22.226], [9.937, 9.1, 15.257], [5.068, 2.112, 19.739], [6.728, 4.32, 21.541], [2.954, 1.587, 26.949], [2.951, 4.028, 26.9], [8.118, 8.201, 21.124], [4.525, 6.823, 22.579], [9.947, 1.589, 26.949], [2.954, 6.839, 26.95], [9.798, 8.109, 23.031], [9.271, 9.786, 19.233], [8.091, 6.987, 22.798], [3.352, 8.409, 22.737], [6.451, 9.279, 26.897], [8.202, 1.27, 25.123], [4.702, 6.517, 25.13], [1.181, 3.116, 18.661], [9.949, 0.153, 25.423], [4.844, 1.72, 22.856], [6.45, 6.836, 26.949], [9.952, 6.838, 26.948], [4.708, 9.242, 24.937], [4.699, 3.99, 24.941], [2.951, 0.153, 25.422], [4.438, 3.044, 21.424], [9.909, 5.481, 23.255], [1.201, 1.265, 25.139], [6.568, 9.544, 21.553], [4.703, 7.986, 26.522], [0.942, 3.19, 22.239], [2.952, 9.28, 26.891], [8.202, 2.737, 26.518], [1.21, 1.247, 22.611], [5.262, 0.677, 21.144], [8.202, 3.994, 24.936], [6.456, 1.586, 26.946], [8.201, 7.987, 26.523], [9.95, 4.03, 26.893], [6.454, 0.15, 25.421], [2.851, 5.992, 23.342], [8.518, 10.468, 16.654], [1.525, 7.764, 23.093], [10.0, 9.035, 21.176], [9.956, 0.947, 23.447], [1.202, 2.738, 26.526], [1.156, 6.248, 18.775], [2.953, 5.4, 25.426], [9.947, 9.28, 26.894], [8.321, 0.2, 21.502], [6.265, 8.065, 22.862], [10.176, 4.508, 21.634], [8.987, 1.968, 18.518], [0.915, 3.102, 11.526], [8.344, 0.432, 18.311], [2.672, 0.41, 14.299], [2.815, 9.874, 12.996], [6.402, 5.595, 23.262], [8.281, 5.606, 21.306], [1.677, 8.948, 19.431], [7.257, 4.59, 13.163], [4.471, 4.087, 17.442], [3.193, 1.259, 19.003], [6.683, 0.516, 18.816], [0.789, 7.38, 21.167], [8.758, 6.997, 17.094], [0.805, 0.616, 17.663], [5.233, 2.522, 17.438], [0.727, 1.047, 20.486], [7.16, 3.896, 14.686], [10.124, 8.331, 17.159], [3.196, 4.242, 16.362], [8.154, 4.754, 15.753], [0.562, 7.662, 14.408], [3.189, 6.614, 20.804], [5.576, 5.921, 20.79], [8.339, 7.793, 15.416], [3.671, 7.328, 18.39], [2.23, 7.32, 19.51], [1.46, 1.488, 18.942], [3.998, 0.22, 15.298], [7.288, 7.607, 18.119], [5.454, 8.662, 20.159], [2.678, 2.142, 13.64]]}, "structure_after_r2SCAN": {"cell_angstrom": [10.5, 10.5, 32.0], "elements": "O O O O O O O O O O Si O O Si O Si O Si Si Si O O Si O Si Si O O O O O O O O O Si Si Si Si O O O O Si Si Si Si O O O O O O Si O Si Si Si O Si Si O O O Si O O O O O O O O O Hf O O Hf O O O O Hf Hf O Hf Hf O O O O O O O Hf Hf Hf O O O Hf O O O O Hf O O O O O Hf Hf O O O O Hf O O O Hf Hf O O Hf Hf O O O Hf O Hf O O Hf Hf O Hf O Hf O O O Te O O Tc Tc O O O O O Tc O O O Te O O O Tc O O O O O O O O Tc Tc O O O O", "tags": "111111010110011001101100110001111110100000001100101011010100010101000000212212122222111121121111122112211112221212222211212122112222211111212211111111111111111111111111111111111", "positions_angstrom": [[2.419, 6.583, 12.623], [5.102, 6.91, 12.846], [9.326, 9.664, 10.814], [1.013, 0.666, 10.328], [9.62, 4.82, 11.063], [0.33, 5.206, 13.266], [4.453, 9.65, 6.812], [7.726, 2.253, 14.786], [8.537, 1.467, 6.363], [8.461, 7.164, 10.288], [3.878, 5.978, 12.204], [7.376, 3.233, 5.05], [0.946, 4.693, 7.052], [3.768, 2.747, 12.402], [5.817, 0.202, 10.66], [6.876, 3.673, 8.974], [5.668, 2.308, 6.575], [6.028, 0.546, 12.219], [1.614, 2.203, 10.406], [7.638, 4.477, 6.091], [7.383, 4.781, 9.99], [6.988, 2.124, 9.443], [7.037, 1.801, 5.836], [3.736, 7.984, 8.871], [10.305, 4.016, 12.272], [10.298, 10.263, 9.639], [4.227, 7.091, 6.464], [0.634, 2.072, 6.644], [2.06, 8.692, 6.945], [10.372, 7.519, 11.977], [3.969, 4.352, 12.554], [4.089, 6.038, 10.586], [7.54, 1.018, 12.508], [9.449, 2.855, 13.034], [5.012, 5.015, 19.789], [10.15, 5.696, 7.076], [8.987, 8.169, 11.428], [1.544, 3.213, 7.381], [5.978, 0.838, 9.222], [6.539, 0.26, 5.458], [0.088, 8.867, 8.778], [5.784, 6.479, 8.441], [7.687, 3.846, 7.589], [4.573, 2.698, 7.701], [6.05, 8.132, 12.235], [4.866, 7.106, 9.642], [0.469, 8.68, 7.196], [9.09, 5.178, 5.951], [5.762, 8.021, 10.631], [5.279, 3.87, 8.616], [5.633, 9.597, 12.869], [10.352, 9.984, 6.42], [3.148, 2.226, 10.995], [8.646, 1.531, 13.583], [9.738, 0.863, 8.55], [0.839, 6.788, 13.095], [5.798, 6.813, 6.834], [8.77, 5.629, 9.98], [4.536, 1.378, 8.657], [9.944, 0.983, 6.95], [3.575, 8.362, 7.282], [7.692, 8.161, 12.449], [6.461, 5.6, 6.004], [1.511, 10.643, 15.37], [6.073, 9.755, 6.675], [5.09, 1.82, 12.655], [9.519, 5.755, 8.569], [6.605, 8.215, 6.523], [3.15, 3.108, 7.04], [6.627, 10.364, 8.091], [1.504, 2.949, 8.969], [10.481, 7.232, 6.679], [6.482, 2.106, 25.542], [9.508, 0.282, 14.078], [2.98, 8.827, 26.932], [2.977, 10.081, 25.349], [6.372, 6.48, 17.918], [8.229, 6.242, 25.832], [4.804, 1.763, 23.726], [2.982, 7.355, 25.544], [8.228, 4.868, 27.302], [9.976, 10.083, 25.349], [11.729, 6.244, 25.832], [6.482, 3.575, 26.934], [8.183, 4.24, 20.222], [6.65, 7.967, 19.765], [9.917, 2.446, 23.341], [5.773, 4.296, 15.393], [9.979, 7.358, 25.542], [8.314, 3.72, 23.374], [10.483, 4.046, 22.165], [2.983, 4.83, 25.352], [8.225, 1.207, 23.721], [2.884, 10.581, 22.568], [10.194, 9.293, 15.352], [6.662, 3.063, 20.218], [8.419, 5.221, 21.968], [4.731, 2.428, 27.36], [4.729, 4.869, 27.31], [9.89, 9.074, 21.5], [6.302, 7.676, 23.117], [11.725, 2.429, 27.359], [4.731, 7.679, 27.36], [11.581, 9.021, 23.38], [10.488, 10.746, 19.432], [9.893, 7.865, 23.186], [5.105, 9.247, 23.176], [8.229, 10.119, 27.307], [9.98, 2.111, 25.533], [6.48, 7.358, 25.54], [2.392, 3.916, 19.273], [11.727, 0.993, 25.833], [6.616, 2.591, 23.311], [8.228, 7.677, 27.359], [11.729, 7.679, 27.358], [6.486, 10.082, 25.347], [6.477, 4.83, 25.351], [4.729, 0.993, 25.832], [6.136, 3.946, 21.943], [11.684, 6.304, 23.64], [2.979, 2.106, 25.549], [8.322, 10.397, 21.968], [6.481, 8.827, 26.932], [2.639, 3.937, 22.557], [4.73, 10.12, 27.301], [9.98, 3.577, 26.928], [2.974, 2.045, 23.066], [7.08, 1.618, 21.551], [9.98, 4.835, 25.346], [8.234, 2.426, 27.356], [9.979, 8.828, 26.933], [11.728, 4.871, 27.303], [8.232, 0.99, 25.831], [4.61, 6.806, 23.739], [9.504, 10.853, 16.797], [3.281, 8.626, 23.53], [11.677, 10.08, 21.529], [11.711, 1.728, 23.848], [2.98, 3.579, 26.936], [2.772, 6.957, 19.153], [4.73, 6.241, 25.836], [11.724, 10.12, 27.304], [10.081, 1.055, 21.913], [8.078, 8.94, 23.29], [11.908, 5.328, 22.019], [10.387, 2.668, 18.116], [0.934, 3.131, 11.534], [9.594, 1.197, 18.33], [2.859, 0.527, 14.369], [2.855, 9.94, 13.103], [8.183, 6.461, 23.695], [10.003, 6.456, 21.72], [2.46, 9.708, 19.785], [7.388, 4.704, 13.256], [5.388, 5.056, 18.128], [4.585, 2.26, 19.869], [8.027, 1.535, 18.99], [2.598, 8.129, 21.643], [9.386, 7.252, 17.354], [2.565, 1.47, 18.098], [6.327, 3.579, 17.995], [1.986, 1.707, 20.917], [7.328, 4.052, 14.806], [10.808, 8.476, 17.147], [3.976, 5.086, 17.224], [8.435, 4.855, 15.791], [0.669, 7.801, 14.344], [4.886, 7.622, 20.99], [7.159, 6.801, 21.339], [8.625, 8.114, 15.814], [4.869, 8.74, 18.832], [3.513, 8.257, 19.922], [2.874, 2.327, 19.507], [4.264, 0.34, 15.243], [8.43, 8.122, 18.685], [7.115, 9.585, 20.615], [2.773, 2.224, 13.661]]}, "run_times": ["melt and quench of 2 cells with the learned potential PET-MAD, 64 runs (177 atoms): 2,347 to 5,969 s each on 4 vCPUs (AMD EPYC, Intel Xeon).", "r²SCAN relaxation, 125 runs (177 atoms): 145 to 1,381 s each on 16 vCPUs (AMD EPYC, Intel Xeon).", "HSE06 single point, 3 runs (177 atoms): 746 to 1,164 s each on 16 vCPUs (AMD EPYC)."]}